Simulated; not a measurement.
{"formula": "SrPd2Bi2", "space_group": "P4/nmm", "property": "surface energy and work function", "of": {"face": "(0 0 1)", "terminations": ["Sr, with Bi at 1.23 Å beneath it as cut", "Pd, with 2 Bi at 1.40 Å beneath it as cut"]}, "method": {"name": "r²SCAN+rVV10 on a slab", "program": "dft", "known_error": "In our r²SCAN tests, work functions were 0.2 eV too low on average and up to 0.7 (37 faces of 16 crystals), and five elements' mean surface energies within 21% of measurement; compounds' are untested."}, "notes": ["The surface stress is rough: in our test on one face of a metal, it went from 0.8 to 1.9 N/m with the mesh and the thickness.", "The cut breaks 17.2 Sr–Bi (3.73 Å), 17.2 Sr–Pd (3.70 Å) and 4.3 Pd–Bi (2.68 Å) bonds per nm², for the two new faces together.", "The slab's two sides differ, so its energy and stress are their means, and any pair of numbers is in the order of the terminations.", "The slab is bare and stoichiometric. A learned potential (PET-OMat) chose its cut and starting positions, from which r²SCAN+rVV10 relaxed it, with its middle held. A reconstruction may have been missed, and no other thickness was tried.", "The values leave out spin–orbit coupling.", "The remaining notes are on the crystal's structure and ground state.", "A real form can lie above another if it is made at high pressure or temperature. DFT can also misrank two forms, as r²SCAN puts rutile above anatase, and hcp Co above bcc."], "caution": "The crystal's structure or ground state is in some doubt; see the notes after the results.", "structure": {"origin_choice": 2, "cell": {"a": 4.817, "c": 10.844}, "sites": [["Sr", "2c", 0.25, 0.25, 0.2371], ["Pd", "2a", 0.75, 0.25, 0], ["Pd", "2c", 0.25, 0.25, 0.6288], ["Bi", "2b", 0.75, 0.25, 0.5], ["Bi", "2c", 0.25, 0.25, 0.8762]], "relaxed_in": "r²SCAN+rVV10", "starting_structure": "a calculated one from the Materials Project", "slab": {"atoms": 10, "thickness_A": 10.8, "surface_cell": {"a": 4.82, "b": 4.82, "gamma": 90.0}}}, "values": {"mean_surface_energy_J_per_m2": 0.94, "work_function_eV": [2.37, 4.34], "mean_tensile_surface_stress_averaged_over_directions_N_per_m": 0.0, "outer_atoms_move_out_from_slab_middle_A": [{"Sr": -0.4}, {"Pd": -0.14}]}, "ground_state": {"method": "r²SCAN+rVV10", "program": "dft", "energy_above_hull_meV_per_atom": 6, "magnetic_order": "none"}, "notes_on_the_results": {"notes": ["Another cut of this face gives 1.04 J/m², as the mean of its two sides.", "The remaining notes are on the crystal's structure and ground state.", "The crystal lies 6 meV per atom above another structure of this formula, one from the Materials Project in space group P2_1/m."]}, "run_times": {"this_property": ["The learned potential PET-OMat, first guess at the structure, which DFT may not use (10 atoms): 9 s on 4 vCPUs (AMD EPYC).", "The learned potential PET-OMat, screening and relaxations of candidate slabs, 4 runs (at most 112 atoms): from 34 s (1 face) to 5.2 min (13 faces) on 16 vCPUs (AMD EPYC), summing to 8.0 min.", "r²SCAN+rVV10 relaxation in a fixed cell, 5 runs (cell with vacuum): from 14 s (10 atoms, 64 k-points, 4 steps) to 79 s (30 atoms, 32 k-points, 6 steps) on 16 vCPUs (AMD EPYC), summing to 4.5 min.", "r²SCAN+rVV10 single point, 8 runs: from 15 s (10 atoms, 864 k-points) to 93 s (30 atoms, 60 k-points, cell with vacuum) on 16 vCPUs (AMD EPYC), summing to 6.2 min.", "r²SCAN+rVV10 single point (10 atoms, 144 k-points, cell with vacuum): 36 s on 4 vCPUs (AMD EPYC).", "Together these used 5.0 vCPU-hours.", "These runs were for 5 cuts of its faces together."]}}